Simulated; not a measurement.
{"formula": "Rb7CuAu4O2", "space_group": "Immm", "property": "relaxed structure and formation energy", "method": {"name": "r²SCAN", "program": "our DFT code", "known_error": "On alloys and other crystals with few anions or none in our tests, it missed measured formation enthalpies by 0.05 eV per atom and volumes by 1.5% on average. Its competing phases and elements may have used any of our builds. Put on one zero, their energies agreed within 0.13 meV per atom in nine of ten, but about one magnetic run in fifty ended in another state."}, "notes": ["A learned potential took the relaxation's first steps, and DFT finished it. No distortion of lower symmetry was looked for, except any that an order of spins or orbitals brings, so the crystal may be unstable against one.", "The values with spin–orbit coupling rest on a further run, with no atom moved. All the others leave it out. In our tests on six compounds, our DFT code and VASP differed by 0.01 eV per atom on average in the coupling's effect on the formation energy.", "The hull is built from a list of measured and predicted phases of these elements, in the same method. Most of those were relaxed by a learned potential and then loosely by DFT, which in a few left the potential's cell as it was.", "In our tests the cohesive energies of 22 transition metals missed by 0.4 eV per atom on average, and a compound carries its elements' errors in proportion.", "A label such as Rb1 counts that element's sites, in the structure's order.", "The formation energy is relative to bcc Rb, fcc Cu, fcc Au and O₂ molecules.", "Our list of phases has no other structure of this formula, so none was compared.", "r²SCAN binds monovalent Cu in oxides too weakly against divalent Cu and the metal, by about 0.1 eV for each Cu atom in our test against measurement. So it makes Cu₂O unstable against CuO and Cu, though the real one is stable.", "r²SCAN puts Cu's and Ag's filled d levels too high, so such a compound's gap is typically 0.6 to 1.1 eV too narrow, and can close."], "caution": "Some of these results are doubtful; see the notes after them.", "structure": {"cell": {"a": 5.691, "b": 9.071, "c": 16.628}, "sites": [["Rb", "2a", 0, 0, 0], ["Rb", "4h", 0, 0.2075, 0.5], ["Rb", "8l", 0, 0.2792, 0.1657], ["Cu", "2d", 0.5, 0, 0.5], ["Au", "4i", 0, 0, 0.3085], ["Au", "4j", 0.5, 0, 0.15], ["O", "4g", 0, 0.302, 0]], "relaxed_in": "r²SCAN", "before_relaxation": {"source": "a calculated one, made by putting other elements into a structure from the Materials Project or the Crystallography Open Database and relaxing it with the learned potential PET-OMat", "space_group": "Immm", "cell": {"a": 5.822, "b": 9.257, "c": 16.981}, "sites": [["Rb", "2a", 0, 0, 0], ["Rb", "4h", 0, 0.206, 0.5], ["Rb", "8l", 0, 0.2818, 0.1648], ["Cu", "2d", 0.5, 0, 0.5], ["Au", "4i", 0, 0, 0.3056], ["Au", "4j", 0.5, 0, 0.1471], ["O", "4g", 0, 0.3031, 0]]}}, "values": {"formation_energy_eV_per_atom": -0.673, "energy_above_hull_meV_per_atom": 1, "cohesive_energy_eV_per_atom": 2.71, "band_gap_eV": 0.4, "gap_is_direct": false, "least_direct_gap_eV": 0.44, "density_g_per_cm3": 5.73, "volume_Å3_per_atom": 30.66, "magnetic_order": "none", "formation_energy_with_spin_orbit_eV_per_atom": -0.637, "band_gap_with_spin_orbit_eV": 0.34, "least_direct_gap_with_spin_orbit_eV": 0.38, "dimensions_of_bonding": 3, "is_polar": false, "nearest_neighbours_Å": {"Cu–O": 1.8, "Rb–O": 2.74, "Rb–Au": 3.47}, "neighbours": {"Rb1": "2 O at 2.74 Å (180° apart), 4 Rb at 3.74 Å and 4 Au at 3.78 Å", "Rb2": "2 O at 2.85 Å (177° apart), 2 Cu at 3.41 Å and 4 Au (2 at 3.64 and 2 at 3.70 Å)", "Rb3": "1 O at 2.76 Å, 1 Cu at 3.41 Å, 6 Au at 3.47 to 3.82 Å and 1 Rb at 3.74 Å", "Cu": "2 O at 1.80 Å (180° apart)", "Au1": "8 Rb (2 at 3.47, 4 at 3.51 and 2 at 3.70 Å)", "Au2": "10 Rb at 3.64 to 3.82 Å", "O": "1 Cu at 1.80 Å and 5 Rb (1 at 2.74, 2 at 2.76 and 2 at 2.85 Å) [OCuRb₅ octahedron, angles 86 to 94°]"}, "shortest_distances_of_other_pairs_Å": {"Au–Au": 3.88}, "lowest_mixture_of_other_formulas": [{"formula": "RbAu", "space_group": "Cmcm", "share_of_atoms": 0.571, "formation_energy_eV_per_atom": -0.326, "structure_is_from": "Alexandria"}, {"formula": "Rb3CuO2", "space_group": "P2_1/c", "share_of_atoms": 0.429, "formation_energy_eV_per_atom": -1.137, "structure_is_from": "the Materials Project"}], "energy_above_that_mixture_meV_per_atom": 1}, "notes_on_the_results": {"notes": ["With a gap as narrow as this crystal's, r²SCAN can put the wrong valley lowest, as it does in Ge.", "The RbAu in the mixture lies 24 meV per atom below a measured form, which is in space group Pm-3m (COD 1517938).", "No moments survive from a start with parallel spins.", "The band gap is indirect, from the zone-boundary point k = (0, 0.5, 0.5) to the zone-boundary point k = (0, 0, 1). The least direct gap lies at the zone-boundary point k = (0, 0, 1). Here k is in the reciprocal axes of the conventional cell.", "Spin–orbit coupling changes the gap by at most a third, and on average narrows the direct gaps by under a third of the least one, so the bands are taken not to be inverted by it."]}, "run_times": {"relaxation_and_ground_state": ["The learned potential PET-MAD, first guess at the structure, which DFT may not use (14 atoms): 15 s on 4 vCPUs (AMD EPYC).", "Our DFT code, r²SCAN single point, 5 runs (14 atoms): from 6 s (45 k-points, light settings) to 21 s (24 k-points, spin-polarised) on 4 vCPUs, summing to 59 s.", "Our DFT code, r²SCAN relaxation (14 atoms, 48 k-points, 5 steps): 7 s on 16 vCPUs (AMD EPYC).", "Our DFT code, r²SCAN single point with band energies (14 atoms, 72 k-points, bands at 78 k-points): 10 s on 16 vCPUs (AMD EPYC).", "Our DFT code, r²SCAN single point with band energies (14 atoms, 72 k-points, bands at 12 k-points): 25 s on 4 vCPUs (Intel Xeon).", "Our DFT code, r²SCAN+SOC single point with band energies, 2 runs (14 atoms, 45 k-points): 10 s (bands at 11 k-points) and 11 s (with a search for the band edges over many further k-points) on 16 vCPUs (AMD EPYC).", "Together these used 17 vCPU-minutes."]}}